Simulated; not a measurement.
{"subject": "A step of wet etching: the Si–Si bond of SiH₃–SiH₃, attacked in water by OH⁻ with N(CH₃)₄⁺, with 3 further water molecules", "context": "The cluster is a free molecule that stands for one site of silicon, with no lattice to hold it. The etchant is met in concentrated TMAH. Clusters and etchants are crossed systematically, so this needn't be a workable etch, and one step's rate isn't a film's etch rate.", "cluster_smiles": "[SiH3:1][SiH3:2]", "etchant_smiles": "[OH-:3].C[N+](C)(C)C", "numbered_atoms": "1 is the centre, 2 leaves it, and 3 or an atom like it attacks. Protons on N, O, S and halogens are free to move, so the names are of the starting forms.", "total_charge": 0, "method": {"search": "A learned potential (OrbMol-v2), with a correction for the solvent that we fitted to DFT, searched at random for the complexes, intermediates and saddles, with protons passing directly or by way of the other molecules. It kept only paths on which the named etchant breaks the named bond, though a water may bind the centre too, and which leave the cluster's other bonds whole. So an attack by another of the molecules, on another bond or on a capping group may be faster. Most of that search ran on a quicker network that we taught to copy the potential, which then refined the lowest. All structures are closed shells, so no path by way of radicals, or of the solid's own electrons and holes, was searched.", "structures_and_vibrations": "B3LYP-D4 in PySCF, in a C-PCM continuum of water with SMD's radii (but at least 2 Å for metals), then converged the lowest candidates, followed each saddle downhill to both its ends by relaxations in short steps, and gave the vibrations, by differences of its forces. Its basis is def2-SVP on H to F, and def2-TZVP on heavier atoms without the main groups' f functions, with diffuse functions on N, chalcogens and halogens. Every structure, vibration and energy here is from DFT or beyond. ", "energies": "Final energies are single points by PySCF, in the def2-TZVPD basis with density fitting, in SMD's continuum of water at 25 °C, with SMD18's radii for Br and I and at least 2 Å for each metal. Elements past Kr have def2's scalar-relativistic core potentials, and there is no other relativity, no spin–orbit coupling and no counterpoise correction. The second continuum is C-PCM, with 1.2 times the van der Waals radii (1.32 Å for H, and at least 2.4 Å for metals) and no surface tensions. The values in a vacuum are on the same structures. There most ions with two or more negative charges don't bind their last electrons, which only the basis holds in. CCSD(T) is a composite estimate of its basis limit in a vacuum, with ωB97M-V's solvation energy added: Hartree–Fock in quadruple zeta, MP2's correlation extrapolated from triple and quadruple zeta (both by PySCF), and Psi4's DLPNO-CCSD(T) less its local MP2 in triple zeta, with its normal cut-offs, but for a tight one on pairs and looser ones on triples. The bases are jun-cc-pV(n+d)Z for H, B to F and Al to Cl, cc-pwCVnZ for the d block, and aug-cc-pwCVnZ less its highest diffuse shell for the heavier p block, with core potentials from Cu on. The d block's outer cores and the heavier p block's d shells are correlated, and other cores are frozen. On 14 small reactions of ours, the local approximation was 0.014 eV (0.6% of their mean size) from canonical CCSD(T) on average, and at most 0.04 eV (3%), and bound every complex a little too weakly.", "charges_and_bond_orders": "Charges, Wiberg's bond orders (both in intrinsic atomic orbitals) and frontier levels are ωB97M-V's in SMD. Atoms are numbered by their lines in that point's own structure, and angles are in degrees.", "free_energies": "A free energy adds to each method's energy the zero-point and thermal terms of a rigid rotor and harmonic oscillator, with Grimme's free-rotor entropy for soft modes, at 1 mol/L. Each state is the lowest arrangement that was found for it, with no symmetry number or entropy of conformers, so values are for one bond. Changes of conformer and of hydrogen bonds, the moves of protons away from an intermediate's centre or within the reactants' and products' complexes, and a metal's uptake of water are all taken to be fast.", "barriers_and_rates": "The barrier is the largest rise in free energy along the path, from the separate reactants, their complex, or any intermediate that is reached before that rise's top. B3LYP-D4, with estimated thermal terms, judges which minima off the path are so reached. But where such a minimum seemed deep enough to raise the barrier, and its way in lay within about 30 kJ/mol of that top, ωB97M-V at 25 °C settles it for all methods. Every method's barrier is along the path that is lowest by ωB97M-V, which needn't be its own lowest. Rates are Eyring's, with no tunnelling or recrossing. The continuum is that of pure water at 25 °C at every temperature, which is a rough stand-in for a hot or concentrated bath, and its own entropy is counted in the energy. Bringing molecules together costs a gas's entropy here, so a barrier from the separate reactants probably grows too fast with temperature, by roughly 15 kJ/mol in 100 K, and these rates give no reliable activation energy."}, "known_errors": "These calculations missed their check against measurements, in every method. On 31 measured rates of molecules in water, ωB97M-V's barriers are 13 kJ/mol (17%) off on average, which is over a hundredfold in rate. It orders 49 of 53 clearly different pairs of molecules' rates rightly, but its differences are about as far off as the measured ones are large. Against 19 etch rates of Si, Ge and their compounds, each taken as one site's barrier, it's 27 kJ/mol (30%) off, and orders only 16 of 21 clear pairs rightly, so it doesn't predict selectivities. Its 22 activation energies are 30 kJ/mol (51%) too low on average. No molecule tested an oxidation, fluoride's attack on Si, or any bond of Si or Ge but Si–O, and nothing tested HfO₂, ZrO₂, a low-k film or any III–V compound but AlN. For Si–Si and Si–H bonds, ωB97M-V's barriers are 4 kJ/mol (5%) off on average against five etch rates of silicon, in baths with no oxidant. Water's own path also runs in such a bath, so a barrier above water's doesn't mean that this etchant slows the step. In our own tests, three new searches in place of the one, with an earlier and less thorough way of following them up, moved 102 barriers by 4 kJ/mol (6%) on average, 13 of them by over 10, and by at most 26. Converging and vibrating the structures again in a triple-zeta basis on every atom moved 21 smaller cases' barriers by 1.2 kJ/mol (1.4%) on average, and by at most 4. The forces leave out the grid's response. Adding it, on a finer grid, moved 34 structures' free energies by 0.3 kJ/mol on average (0.4% of a typical barrier), and by at most 3.", "separate_reactants": {"about": "The zero of every level is the cluster alone at 1 mol/L, and the etchant together with its waters at 1 mol/L, each in the continuum. That leaves out the coming together of C₄H₁₂N⁺ and OH⁻ from a dilute bath, whose free energy is +6 kJ/mol by ωB97M-V at 1 mol/L, from three waters round each.", "cluster": {"centre": "Si1", "centre's_charge": 0.39, "centre's_neighbours": [{"atoms": "Si1–Si2", "group": "SiH₃, which leaves", "length_ang": 2.348, "bond_order": 1.01, "charge": 0.39}, {"atoms": "Si1–H3", "group": "H", "length_ang": 1.487, "bond_order": 0.96, "charge": -0.13, "angle_from_the_leaving_atom": 110}, {"atoms": "Si1–H4", "group": "H", "length_ang": 1.487, "bond_order": 0.96, "charge": -0.13, "angle_from_the_leaving_atom": 110}, {"atoms": "Si1–H5", "group": "H", "length_ang": 1.487, "bond_order": 0.96, "charge": -0.13, "angle_from_the_leaving_atom": 110}], "highest_filled_eV": -10.248, "lowest_empty_eV": 1.155}, "etchant_with_its_waters": {"molecules": "C₄H₁₂N⁺ + OH⁻ + 3 H₂O", "highest_filled_eV": -9.823}}, "mechanism": "associative: the centre takes a new group, and the bond breaks afterwards", "lowest_path_found": [{"point": "the reactants' complex", "molecules": "C₄H₁₂N⁺ + Si₂H₆ + OH⁻ + 3 H₂O", "free_energy_at_25_C_kJ_per_mol": {"ωB97M-V": 22.0, "PBE0-D3(BJ)": 20.8, "r²SCAN-D4": 23.7, "LC-ωPBE-D3(BJ)": 21.0, "ωB97M-V in C-PCM": 27.9}, "energy_without_thermal_terms_by_ωB97M-V_kJ_per_mol": -18.1, "centre": "Si1", "centre's_charge": 0.39, "centre's_neighbours": [{"atoms": "Si1–Si2", "group": "SiH₃, which leaves", "length_ang": 2.347, "bond_order": 1.01, "charge": 0.38}, {"atoms": "Si1–H12", "group": "H", "length_ang": 1.483, "bond_order": 0.96, "charge": -0.14, "angle_from_the_leaving_atom": 111}, {"atoms": "Si1–H13", "group": "H", "length_ang": 1.488, "bond_order": 0.96, "charge": -0.13, "angle_from_the_leaving_atom": 110}, {"atoms": "Si1–H14", "group": "H", "length_ang": 1.486, "bond_order": 0.97, "charge": -0.13, "angle_from_the_leaving_atom": 110}]}, {"point": "saddle 1", "what": "Between the two ends of its descents, Si1–O3 forms.", "unstable_mode_per_cm": "103i", "that_mode_mostly_changes": ["Si1–O3"], "free_energy_at_25_C_kJ_per_mol": {"ωB97M-V": 41.6, "PBE0-D3(BJ)": 44.4, "r²SCAN-D4": 43.3, "LC-ωPBE-D3(BJ)": 46.0, "ωB97M-V in C-PCM": 36.5}, "energy_without_thermal_terms_by_ωB97M-V_kJ_per_mol": -23.3, "centre": "Si1", "centre's_charge": 0.44, "centre's_neighbours": [{"atoms": "Si1–Si2", "group": "SiH₃, which leaves", "length_ang": 2.336, "bond_order": 1.0, "charge": 0.37}, {"atoms": "Si1–O3", "group": "OH", "length_ang": 2.341, "bond_order": 0.16, "charge": -0.91, "hydrogen_bonds_accepted": 2, "angle_from_the_leaving_atom": 78}, {"atoms": "Si1–H12", "group": "H", "length_ang": 1.483, "bond_order": 0.94, "charge": -0.16, "angle_from_the_leaving_atom": 117}, {"atoms": "Si1–H13", "group": "H", "length_ang": 1.528, "bond_order": 0.85, "charge": -0.23, "angle_from_the_leaving_atom": 102}, {"atoms": "Si1–H14", "group": "H", "length_ang": 1.486, "bond_order": 0.94, "charge": -0.15, "angle_from_the_leaving_atom": 117}]}, {"point": "intermediate 1", "what": "an adduct", "molecules": "C₄H₁₂N⁺ + Si₂H₇O⁻ + 3 H₂O", "free_energy_at_25_C_kJ_per_mol": {"ωB97M-V": 29.8, "PBE0-D3(BJ)": 32.8, "r²SCAN-D4": 33.6, "LC-ωPBE-D3(BJ)": 36.7, "ωB97M-V in C-PCM": 17.9}, "energy_without_thermal_terms_by_ωB97M-V_kJ_per_mol": -31.2, "centre": "Si1", "centre's_charge": 0.54, "centre's_neighbours": [{"atoms": "Si1–Si2", "group": "SiH₃, which leaves", "length_ang": 2.354, "bond_order": 0.97, "charge": 0.31}, {"atoms": "Si1–O10", "group": "OH", "length_ang": 1.908, "bond_order": 0.36, "charge": -0.89, "hydrogen_bonds_accepted": 2, "angle_from_the_leaving_atom": 95}, {"atoms": "Si1–H12", "group": "H", "length_ang": 1.5, "bond_order": 0.9, "charge": -0.18, "angle_from_the_leaving_atom": 118}, {"atoms": "Si1–H13", "group": "H", "length_ang": 1.586, "bond_order": 0.76, "charge": -0.3, "angle_from_the_leaving_atom": 87}, {"atoms": "Si1–H14", "group": "H", "length_ang": 1.496, "bond_order": 0.89, "charge": -0.19, "angle_from_the_leaving_atom": 120}], "imaginary_modes_counted_as_real_per_cm": ["8i"]}, {"point": "saddle 2", "what": "Between the two ends of its descents, Si1–Si2 breaks.", "unstable_mode_per_cm": "128i", "that_mode_mostly_changes": ["Si1–Si2"], "free_energy_at_25_C_kJ_per_mol": {"ωB97M-V": 30.9, "PBE0-D3(BJ)": 36.1, "r²SCAN-D4": 40.0, "LC-ωPBE-D3(BJ)": 44.8, "ωB97M-V in C-PCM": 22.6}, "energy_without_thermal_terms_by_ωB97M-V_kJ_per_mol": -20.8, "centre": "Si1", "centre's_charge": 0.77, "centre's_neighbours": [{"atoms": "Si1–Si2", "group": "SiH₃, which leaves", "length_ang": 2.732, "bond_order": 0.61, "charge": -0.02}, {"atoms": "Si1–O10", "group": "OH", "length_ang": 1.78, "bond_order": 0.49, "charge": -0.93, "hydrogen_bonds_accepted": 1, "angle_from_the_leaving_atom": 176}, {"atoms": "Si1–H12", "group": "H", "length_ang": 1.48, "bond_order": 0.89, "charge": -0.2, "angle_from_the_leaving_atom": 87}, {"atoms": "Si1–H13", "group": "H", "length_ang": 1.49, "bond_order": 0.89, "charge": -0.19, "angle_from_the_leaving_atom": 80}, {"atoms": "Si1–H14", "group": "H", "length_ang": 1.487, "bond_order": 0.89, "charge": -0.2, "angle_from_the_leaving_atom": 87}]}, {"point": "intermediate 2", "what": "an intermediate with the bond broken and a new group on the centre", "molecules": "C₄H₁₂N⁺ + SiH₄O + SiH₃⁻ + 3 H₂O", "free_energy_at_25_C_kJ_per_mol": {"ωB97M-V": 16.5, "PBE0-D3(BJ)": 25.4, "r²SCAN-D4": 23.5, "LC-ωPBE-D3(BJ)": 38.1, "ωB97M-V in C-PCM": 5.3}, "energy_without_thermal_terms_by_ωB97M-V_kJ_per_mol": -29.5, "centre": "Si1", "centre's_charge": 1.0, "centre's_neighbours": [{"atoms": "Si1–Si2", "group": "SiH₃, which leaves", "length_ang": 4.114, "bond_order": 0.03, "charge": -0.25}, {"atoms": "Si1–O10", "group": "OH", "length_ang": 1.661, "bond_order": 0.74, "charge": -0.89, "hydrogen_bonds_accepted": 2, "angle_from_the_leaving_atom": 47}, {"atoms": "Si1–H12", "group": "H", "length_ang": 1.481, "bond_order": 0.94, "charge": -0.16, "angle_from_the_leaving_atom": 153}, {"atoms": "Si1–H13", "group": "H", "length_ang": 1.485, "bond_order": 0.91, "charge": -0.18, "angle_from_the_leaving_atom": 84}, {"atoms": "Si1–H14", "group": "H", "length_ang": 1.485, "bond_order": 0.91, "charge": -0.18, "angle_from_the_leaving_atom": 86}], "imaginary_modes_counted_as_real_per_cm": ["19i", "2i"]}, {"point": "saddle 3", "what": "Between the two ends of its descents, H33 moves from O10 to Si2.", "unstable_mode_per_cm": "742i", "that_mode_mostly_changes": ["Si2–H33", "O10–H33"], "free_energy_at_25_C_kJ_per_mol": {"ωB97M-V": 17.9, "PBE0-D3(BJ)": 23.3, "r²SCAN-D4": 17.0, "LC-ωPBE-D3(BJ)": 36.4, "ωB97M-V in C-PCM": 7.7}, "energy_without_thermal_terms_by_ωB97M-V_kJ_per_mol": -22.2, "centre": "Si1", "centre's_charge": 1.0, "centre's_neighbours": [{"atoms": "Si1–Si2", "group": "SiH₃, which leaves", "length_ang": 4.083, "bond_order": 0, "charge": -0.1}, {"atoms": "Si1–O10", "group": "OH", "length_ang": 1.646, "bond_order": 0.78, "charge": -0.94, "hydrogen_bonds_accepted": 2, "angle_from_the_leaving_atom": 43}, {"atoms": "Si1–H12", "group": "H", "length_ang": 1.487, "bond_order": 0.91, "charge": -0.19, "angle_from_the_leaving_atom": 125}, {"atoms": "Si1–H13", "group": "H", "length_ang": 1.487, "bond_order": 0.91, "charge": -0.19, "angle_from_the_leaving_atom": 125}, {"atoms": "Si1–H14", "group": "H", "length_ang": 1.488, "bond_order": 0.91, "charge": -0.18, "angle_from_the_leaving_atom": 67}], "other_changing_bonds": [{"atoms": "Si2–H33", "length_ang": 1.931, "bond_order": 0.44}, {"atoms": "O10–H33", "length_ang": 1.156, "bond_order": 0.47}]}, {"point": "the products' complex", "molecules": "C₄H₁₂N⁺ + SiH₃O⁻ + SiH₄ + 3 H₂O", "free_energy_at_25_C_kJ_per_mol": {"ωB97M-V": -81.6, "PBE0-D3(BJ)": -59.5, "r²SCAN-D4": -73.7, "LC-ωPBE-D3(BJ)": -65.9, "ωB97M-V in C-PCM": -92.8}, "energy_without_thermal_terms_by_ωB97M-V_kJ_per_mol": -128.7, "centre": "Si1", "centre's_charge": 0.99, "centre's_neighbours": [{"atoms": "Si1–Si2", "group": "SiH₄, which leaves", "length_ang": 4.026, "bond_order": 0, "charge": 0.57}, {"atoms": "Si1–O10", "group": "O", "length_ang": 1.603, "bond_order": 0.93, "charge": -1.07, "hydrogen_bonds_accepted": 2}, {"atoms": "Si1–H12", "group": "H", "length_ang": 1.499, "bond_order": 0.88, "charge": -0.22}, {"atoms": "Si1–H13", "group": "H", "length_ang": 1.5, "bond_order": 0.88, "charge": -0.22}, {"atoms": "Si1–H14", "group": "H", "length_ang": 1.499, "bond_order": 0.88, "charge": -0.22}]}], "barrier": {"at_25_C_kJ_per_mol": {"ωB97M-V": 41.6, "PBE0-D3(BJ)": 44.4, "r²SCAN-D4": 43.3, "LC-ωPBE-D3(BJ)": 46.0, "ωB97M-V in C-PCM": 36.5}, "range_over_the_methods_kJ_per_mol": 9.5, "that_range_as_percent_of_ωB97M-V's_barrier": 23, "by_ωB97M-V_it_runs": "from the separate reactants to saddle 1", "its_parts_by_ωB97M-V_kJ_per_mol": {"energy_in_a_vacuum": -63.4, "the_continuum": 40.1, "zero_point_energy": 12.3, "thermal_enthalpy": -2.8, "minus_T_times_entropy": 55.3}, "the_same_rise_by_the_structures'_B3LYP-D4_kJ_per_mol": 57.0}, "rates": [{"celsius": 25, "barrier_by_ωB97M-V_kJ_per_mol": 41.6, "log10_of_the_rate_per_second_with_1_mol_per_L_of_etchant_with_its_parts_together": {"ωB97M-V": 5.5, "PBE0-D3(BJ)": 5.0, "r²SCAN-D4": 5.2, "LC-ωPBE-D3(BJ)": 4.7, "ωB97M-V in C-PCM": 6.4}}, {"celsius": 80, "barrier_by_ωB97M-V_kJ_per_mol": 51.8, "log10_of_the_rate_per_second_with_1_mol_per_L_of_etchant_with_its_parts_together": {"ωB97M-V": 5.2, "PBE0-D3(BJ)": 4.8, "r²SCAN-D4": 4.9, "LC-ωPBE-D3(BJ)": 4.5, "ωB97M-V in C-PCM": 6.0}}], "net_reaction": {"about": "That bond's reaction with the neutral reagent, between separate molecules in the continuum with no explicit water, each at 1 mol/L but for water, which is pure. Against eight measured equilibria, ωB97M-V's net reactions are 28 kJ/mol (109%) too favourable for the four in which HF replaces a borate's OH, and 6 (47%) off on average for the rest.", "smiles": "O + [SiH3][SiH3] >> O[SiH3] + [SiH4]", "free_energy_at_25_C_kJ_per_mol": {"ωB97M-V": -83.8, "PBE0-D3(BJ)": -62.8, "r²SCAN-D4": -75.6, "LC-ωPBE-D3(BJ)": -70.0, "CCSD(T)": -78.4, "ωB97M-V in C-PCM": -87.9}, "energy_without_thermal_terms_by_ωB97M-V_kJ_per_mol": -70.2}, "starts_in_the_search": 7976, "series": ["Si–SiH₃, with H or SiH₃ on the centre, in which what changes is the number of SiH₃ groups on the centre", "Si–SiH₃, with H or OH on the centre, in which what changes is the number of OH groups on the centre", "Si–SiH₃, with H or F on the centre, in which what changes is the number of F groups on the centre", "MH₃–M′H₃, in which what changes is the elements M and M′", "Si–SiH₃, with H or NH₂ on the centre, in which what changes is the number of NH₂ groups on the centre", "SiH₃–SiH₃ with each etchant"], "structures_ang": {"the separate cluster": ["Si 0.959 0.636 -0.232", "Si -0.959 -0.636 0.233", "H 0.786 1.385 -1.506", "H 1.211 1.614 0.860", "H 2.148 -0.247 -0.360", "H -1.225 -1.594 -0.873", "H -0.777 -1.407 1.492", "H -2.143 0.249 0.387"], "the reactants' complex": ["Si -2.544 0.400 2.388", "Si -0.651 -0.103 3.680", "O -1.715 -2.038 -1.771", "C 0.620 2.071 0.150", "N 1.536 1.070 -0.487", "C 2.945 1.333 -0.049", "C 1.134 -0.313 -0.071", "C 1.446 1.188 -1.979", "O 0.522 -2.412 -3.055", "O -1.431 -2.861 0.697", "O -2.336 0.472 -2.122", "H -2.190 0.511 0.952", "H -3.126 1.696 2.831", "H -3.577 -0.657 2.547", "H -1.032 -0.280 5.106", "H -0.010 -1.358 3.202", "H 0.346 0.995 3.589", "H -2.407 -2.582 -2.173", "H 0.701 1.974 1.239", "H -0.405 1.861 -0.175", "H 0.926 3.075 -0.169", "H 2.992 1.241 1.043", "H 3.223 2.347 -0.360", "H 3.600 0.593 -0.524", "H 1.219 -0.387 1.019", "H 1.805 -1.031 -0.556", "H 0.100 -0.486 -0.387", "H 1.746 2.203 -2.265", "H 2.119 0.448 -2.427", "H 0.410 0.994 -2.280", "H 0.959 -3.159 -2.621", "H -0.355 -2.291 -2.549", "H -0.683 -2.364 1.057", "H -1.535 -2.528 -0.259", "H -2.247 0.885 -1.250", "H -2.104 -0.507 -1.969"], "saddle 1": ["Si 1.983 -0.213 -2.247", "Si -0.067 -0.619 -3.290", "O 1.219 -2.110 -1.107", "C -1.854 2.282 1.926", "N -0.773 1.693 1.071", "C -1.050 0.237 0.844", "C 0.549 1.847 1.761", "C -0.735 2.408 -0.246", "O -1.124 -2.997 -0.418", "O -0.246 -3.029 2.241", "O 2.077 -1.766 1.316", "H 1.949 0.321 -0.864", "H 2.485 1.031 -2.979", "H 3.102 -1.142 -2.555", "H -1.198 -0.557 -2.326", "H -0.386 0.367 -4.369", "H -0.094 -1.962 -3.932", "H 1.667 -2.855 -1.533", "H -2.812 2.161 1.407", "H -1.635 3.345 2.083", "H -1.869 1.749 2.884", "H -0.251 -0.176 0.221", "H -2.016 0.141 0.336", "H -1.073 -0.269 1.815", "H 0.503 1.319 2.721", "H 0.737 2.915 1.919", "H 1.326 1.411 1.122", "H -1.703 2.275 -0.743", "H 0.068 1.976 -0.853", "H -0.542 3.471 -0.060", "H -1.767 -2.304 -0.625", "H -0.223 -2.628 -0.733", "H -0.678 -3.052 1.357", "H 0.603 -2.569 2.046", "H 2.047 -0.810 1.463", "H 1.778 -1.891 0.345"], "intermediate 1": ["Si 0.478 1.469 2.182", "Si -1.428 2.673 1.505", "O 0.859 2.240 -1.640", "C -1.184 -0.553 -1.265", "N -1.172 -1.899 -0.605", "C -1.967 -2.866 -1.428", "C -1.776 -1.790 0.763", "C 0.243 -2.383 -0.490", "O 3.788 0.755 0.395", "O 1.655 2.281 0.919", "O 2.623 0.098 -2.085", "H 1.311 2.028 3.298", "H -0.475 0.722 3.207", "H 0.837 0.181 1.511", "H -2.064 3.317 2.695", "H -2.460 1.739 0.960", "H -1.273 3.756 0.486", "H 1.137 2.308 -0.680", "H -2.222 -0.207 -1.331", "H -0.746 -0.651 -2.265", "H -0.589 0.136 -0.658", "H -1.951 -3.843 -0.930", "H -1.509 -2.936 -2.422", "H -2.995 -2.494 -1.506", "H -1.756 -2.782 1.231", "H -1.186 -1.078 1.349", "H -2.809 -1.437 0.659", "H 0.235 -3.368 -0.009", "H 0.670 -2.450 -1.497", "H 0.806 -1.663 0.116", "H 3.798 0.059 1.069", "H 1.151 3.069 -2.046", "H 1.889 3.191 1.161", "H 3.014 1.341 0.642", "H 3.104 0.208 -1.235", "H 1.966 0.829 -2.053"], "saddle 2": ["Si -1.416 2.036 1.164", "Si -0.052 0.811 3.190", "O -2.335 -1.458 1.552", "C 1.040 -0.354 -2.047", "N 1.890 -0.797 -0.894", "C 2.462 0.404 -0.203", "C 1.053 -1.575 0.076", "C 3.006 -1.661 -1.398", "O -2.478 -1.409 -1.281", "O -2.196 2.869 -0.202", "O -2.762 1.207 -2.235", "H -0.711 1.112 0.249", "H -0.697 3.213 1.729", "H -2.661 1.618 1.864", "H -0.084 -0.659 3.593", "H -0.336 1.450 4.538", "H 1.449 1.015 3.098", "H -1.703 -0.833 1.955", "H 0.628 -1.244 -2.536", "H 0.232 0.277 -1.661", "H 1.669 0.212 -2.745", "H 1.634 1.023 0.160", "H 3.077 0.061 0.638", "H 3.073 0.962 -0.922", "H 0.640 -2.449 -0.443", "H 0.245 -0.930 0.434", "H 1.690 -1.890 0.911", "H 2.571 -2.532 -1.902", "H 3.610 -1.075 -2.101", "H 3.615 -1.978 -0.543", "H -2.406 -1.368 -0.305", "H -2.011 -2.331 1.824", "H -2.873 3.519 0.042", "H -2.583 -0.476 -1.576", "H -2.606 1.857 -1.496", "H -3.671 1.371 -2.527"], "intermediate 2": ["Si -1.821 -0.130 -3.853", "Si 0.389 2.659 -1.789", "O -2.912 -0.696 -0.181", "C -0.123 0.153 1.418", "N 1.310 0.255 1.849", "C 1.646 1.687 2.137", "C 2.195 -0.256 0.752", "C 1.520 -0.565 3.085", "O 0.117 -2.435 -1.478", "O -1.234 -0.067 -2.301", "O -1.785 -3.103 0.517", "H -2.576 -1.399 -3.972", "H -2.726 1.014 -4.134", "H -0.716 -0.114 -4.845", "H 0.064 3.529 -0.581", "H 1.903 2.636 -1.614", "H 0.323 3.751 -2.850", "H -2.345 -0.434 -0.945", "H -0.353 -0.899 1.224", "H -0.758 0.543 2.222", "H -0.253 0.744 0.504", "H 2.696 1.742 2.447", "H 0.990 2.043 2.940", "H 1.485 2.274 1.225", "H 3.238 -0.172 1.080", "H 2.023 0.352 -0.144", "H 1.936 -1.303 0.557", "H 1.269 -1.608 2.857", "H 2.572 -0.482 3.383", "H 0.867 -0.178 3.875", "H -0.287 -1.587 -1.754", "H -0.473 -2.747 -0.758", "H -0.693 0.802 -2.085", "H -3.810 -0.754 -0.541", "H -1.428 -3.008 1.413", "H -2.251 -2.248 0.338"], "saddle 3": ["Si -2.168 -0.293 -3.752", "Si 0.234 2.446 -1.909", "O -2.982 -0.314 -0.052", "C 0.090 0.050 1.543", "N 1.562 0.225 1.767", "C 1.868 1.679 1.967", "C 2.310 -0.284 0.572", "C 1.979 -0.544 2.983", "O -0.203 -2.438 -1.295", "O -1.430 -0.125 -2.290", "O -2.064 -2.744 0.836", "H -1.700 -1.520 -4.448", "H -3.643 -0.394 -3.589", "H -1.871 0.880 -4.618", "H 0.007 3.255 -0.647", "H 1.748 2.360 -1.883", "H 0.059 3.538 -2.947", "H -2.460 -1.873 0.579", "H -0.117 -1.017 1.409", "H -0.445 0.438 2.418", "H -0.195 0.606 0.642", "H 2.948 1.790 2.122", "H 1.318 2.032 2.847", "H 1.551 2.229 1.074", "H 2.072 -1.346 0.440", "H 3.384 -0.149 0.750", "H 1.993 0.289 -0.307", "H 1.753 -1.604 2.819", "H 3.056 -0.401 3.132", "H 1.420 -0.163 3.845", "H -0.581 -1.607 -1.662", "H -0.797 -2.646 -0.543", "H -0.790 0.826 -2.140", "H -2.731 0.416 0.534", "H -2.759 -3.396 0.661", "H -2.417 -0.200 -0.858"], "the products' complex": ["Si 0.915 -2.506 0.646", "Si -2.627 -3.892 -0.672", "O -2.852 0.532 -1.440", "C 2.267 1.251 -0.407", "N 1.413 2.156 0.429", "C 1.139 1.504 1.751", "C 2.127 3.455 0.649", "C 0.116 2.412 -0.279", "O -0.509 -0.712 -2.398", "O -0.115 -1.430 0.054", "O -2.187 -0.337 1.154", "H 1.489 -3.407 -0.404", "H 2.099 -1.881 1.325", "H 0.302 -3.410 1.671", "H -3.615 -4.966 -0.952", "H -1.261 -4.449 -0.810", "H -2.835 -3.396 0.709", "H -2.726 0.272 -0.500", "H 1.731 0.306 -0.548", "H 3.213 1.081 0.121", "H 2.449 1.738 -1.372", "H 2.096 1.331 2.257", "H 0.625 0.555 1.567", "H 0.508 2.176 2.345", "H 3.071 3.250 1.169", "H 2.321 3.916 -0.327", "H 1.488 4.105 1.259", "H -0.391 1.454 -0.434", "H -0.497 3.072 0.346", "H 0.334 2.889 -1.242", "H -0.739 -1.504 -2.904", "H -0.312 -1.044 -1.458", "H -2.072 0.129 -1.883", "H -1.367 -0.806 0.778", "H -2.825 -2.790 -1.642", "H -2.774 -1.051 1.441"]}, "run_times": ["search by a learned potential (OrbMol-v2) plus a model of solvation (36 atoms): 834 s on 32 vCPUs (Intel Xeon).", "convergence of saddles, with the descents to their ends, by B3LYP-D4 in C-PCM water, in PySCF, 4 runs (36 atoms): 1,079 to 3,928 s each on 8 vCPUs (AMD EPYC, Intel Xeon).", "relaxation of the lowest candidates by B3LYP-D4 in C-PCM water, in PySCF, 5 runs (28 to 36 atoms): 419 to 858 s each on 8 vCPUs (AMD EPYC, Intel Xeon).", "vibrations by B3LYP-D4 in C-PCM water, in PySCF, 8 runs (36 atoms): 669 to 1,099 s each on 32 vCPUs (AMD EPYC, Intel Xeon).", "def2-TZVPD single points in PySCF, in four functionals in SMD water, and in ωB97M-V also in C-PCM and a vacuum, 8 runs (36 atoms): 710 to 1,217 s each on 8 vCPUs (AMD EPYC).", "search by a learned potential (OrbMol-v2) plus a model of solvation, 4 runs (3 to 8 atoms): 10 to 21 s each on 4 vCPUs (AMD EPYC).", "relaxation of the lowest candidates by B3LYP-D4 in C-PCM water, in PySCF, 4 runs (3 to 8 atoms): 15 to 17 s each on 4 vCPUs (AMD EPYC).", "vibrations by B3LYP-D4 in C-PCM water, in PySCF, 4 runs (3 to 8 atoms): 7 to 44 s each on 4 vCPUs (AMD EPYC).", "search by a learned potential (OrbMol-v2) plus a model of solvation (28 atoms): 2,044 s on 16 vCPUs (AMD EPYC).", "vibrations by B3LYP-D4 in C-PCM water, in PySCF (28 atoms): 659 s on 16 vCPUs (AMD EPYC).", "def2-TZVPD single points in PySCF, in four functionals in SMD water, and in ωB97M-V also in C-PCM and a vacuum, 5 runs (3 to 28 atoms): 18 to 758 s each on 4 vCPUs (AMD EPYC)."]}